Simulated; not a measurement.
{"formula": "La2Ir3PdSn4", "space_group": "P-4m2", "property": "optical response and colour of a metal", "method": {"name": "r²SCAN", "program": "dft", "known_error": "In our tests on 21 metals, its reflectance near 633 nm missed the measured one by 4 percentage points in the median, but by 19 to 28 in copper, TiN and AuAl₂, and in an earlier test by 38 in VN."}, "notes": ["The spectrum is that of independent particles, without local fields or spin–orbit coupling. The free electrons' damping isn't calculated, but taken as 0.1 eV. The transitions between bands are smeared by 0.1 eV, and their lifetimes, which would smooth peaks and dips, are left out.", "A reflectance is a flat surface's at normal incidence, and the colour is that of its mirror reflection in daylight. They and ε are means over polarisations. The film is free-standing and has that mean ε, and the sunlight is AM1.5G. The sphere is far smaller than the wavelength, and a value for a range is a mean over photon energy.", "r²SCAN misplaces the f levels of La, so the transitions from or to them are unreliable.", "The lowest plasmon is taken as the first energy at which ε₁ rises through zero with an ε₂ under 2, or under 5 if that zero is sharp. The strongest peak of energy loss can lie far higher. Over 8 eV ε₁ often grazes zero, so the plasmon can be many eV wide, and another zero could have counted. Its energy hasn't been tested against measurement."], "values": {"unscreened_plasma_energy_of_free_electrons_eV": 3.79, "least_unscreened_plasma_energy_over_polarisations_eV": 2.11, "polarisation_of_plasmon_and_onset": "across c", "lowest_plasmon_eV": 14.14, "interband_onset_eV": null, "reflectance_percent": {"450 nm": 41, "550 nm": 45, "633 nm": 48, "650 nm": 49}, "permittivity_at_633_nm": {"ε1": -1.3, "ε2": 12}, "interband_ε2": {"0.5 eV": 58, "0.75 eV": 52, "1 eV": 39, "1.25 eV": 25, "1.5 eV": 15, "2 eV": 12, "3 eV": 9.2, "5 eV": 7.4}, "plasmonic_quality_−ε1/ε2_at_633_nm": 0.11, "colour_CIELAB": {"L*": 73, "a*": 0, "b*": 4, "C*": 4}, "sunlight_absorbed_by_an_opaque_piece_percent": 43, "daylight_through_a_10_nm_film_percent": 36, "width_of_hyperbolic_range_eV": 0.0, "absorption_of_a_small_sphere_in_water_um2_per_um3": {"400 to 700 nm": 21, "700 to 1350 nm": 7.2}, "mean_interband_ε2_from_800_to_2500_nm": 38}, "structure": {"cell": {"a": 4.562, "c": 10.675}, "sites": [["La", "2g", 0, 0.5, 0.2521], ["Ir", "1a", 0, 0, 0], ["Ir", "2g", 0, 0.5, 0.6308], ["Pd", "1b", 0.5, 0.5, 0], ["Sn", "1c", 0.5, 0.5, 0.5], ["Sn", "1d", 0, 0, 0.5], ["Sn", "2g", 0, 0.5, 0.8728]], "relaxed_in": "r²SCAN", "starting_structure": "a calculated one from the Alexandria database"}, "ground_state": {"method": "r²SCAN", "program": "dft", "energy_above_hull_meV_per_atom": 14, "magnetic_order": "none"}, "notes_on_the_results": {"notes": ["The free electrons' plasma energy is 3.79 eV (4.4 across c and 2.1 along c). The plasmon is given for light polarised across c, where the crystal conducts best. That polarisation's ε₁ first rises through zero at 1.99 eV, but with an ε₂ of 12 that is too damped to count as a plasmon. The lowest zero that is sharp, or has little loss, is the plasmon at 14.14 eV.", "For light polarised across c, the ε₂ of the transitions between bands is already over 1 at 0.3 eV, the lowest energy that is looked at, so no onset is given. A clear window, in which it stays under 1 just above the plasmon, is looked for only where the plasmon lies under 5 eV.", "At 633 nm, depending on the polarisation, it reflects 46% across c and 52% along c, a contrast of 6 points.", "The absorption of a small sphere of it in water has no strong, clear peak between 0.5 and 5 eV, but rises to 51 μm² per μm³ by 5 eV. The sphere's plasmon needs ε₁ near −3.5 and a small ε₂.", "From 5.13 eV to 6.62 eV, ε₁ is negative for one polarisation and positive for another, and that is the widest of several such stretches. But to count as hyperbolic it has to be larger in size than ε₂ in both, and no such range is 0.05 eV wide. Within that stretch it comes nearest at 5.57 eV, where ε is 1.3 + 7.8i across c and −1.3 + 7.8i along c."]}, "run_times": {"this_property": ["r²SCAN single point with independent-particle optics (10 atoms, 256 k-points, 128-point k-mesh for the optics, 184 bands, k·p interpolation between the k-points): 2.9 min on 4 vCPUs (AMD EPYC)."]}}